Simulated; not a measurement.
{"formula": "TiVPtZn", "space_group": "F-43m", "property": "orbital make-up of the electronic states", "method": {"name": "r²SCAN, with Löwdin's projections of the states", "program": "our DFT code", "known_error": "In our tests on 61 crystals, our DFT code and VASP agreed within 0.05 eV on a centre and 1 point on a share nine times in ten, but another choice of orbitals often changes a share by 10 to 60% of itself, and typically moves a centre by 0.1 eV, or by 0.3 for an early metal's d and 0.7 for a metal's p."}, "notes": ["Our DFT code projects the states on free atoms' orbitals, made orthogonal by Löwdin's method, and our own script averages over energy, so counts and shares are approximate.", "A shell's centre is the mean energy of the middle 80% of its filled states, over all its element's atoms, and its marks are the means around their 10% and 90% points. Its count includes its share of the bonds, so a formally empty shell has one too.", "In our tests against measurement (in arXiv:1505.05245 and arXiv:2007.11150), r²SCAN put the d states of Zn and Cd 1.6 to 3.2 eV too high.", "Energies are from the Fermi level, and states are counted down to −12 eV, or −17 for Ti 3d, V 3d and Zn 3d. A shell may have gaps between its marks, so its centre is a mean and needn't be a level. Weight in a distant band can pull a mark far out, and the centre too.", "Densities of states are of both spins, and are converged to about 5%, except beside narrow peaks and in dips. Those at the Fermi level are averaged over about 0.1 eV, so beside a steep edge they take in its tail.", "The rest of the states lies in shells that aren't named, such as most elements' outer s, or in no orbital, as between the atoms. Most metals' empty p shells aren't projected on, so their neighbours' counts and shares take in part of that weight.", "These states are calculated without spin–orbit coupling, which would split Pt 5d.", "The remaining notes are on the crystal's structure and ground state.", "r²SCAN can give a metal moments that are too large, or that the real one lacks, and can choose the wrong order."], "structure": {"cell": {"a": 6.167}, "sites": [["Ti", "4a", 0, 0, 0], ["V", "4c", 0.25, 0.25, 0.25], ["Pt", "4d", 0.75, 0.75, 0.75], ["Zn", "4b", 0.5, 0.5, 0.5]], "relaxed_in": "r²SCAN", "starting_structure": "a calculated one from the Alexandria database"}, "values": {"filled_shells": {"Ti 3d": {"electrons_per_atom": 3.0, "centre_eV": -2.65, "lower_mark_eV": -5.6, "upper_mark_eV": -1.1}, "V 3d": {"electrons_per_atom": 4.0, "centre_eV": -2.1, "lower_mark_eV": -4.9, "upper_mark_eV": -1.1}, "Pt 5d": {"electrons_per_atom": 9.0, "centre_eV": -4.56, "lower_mark_eV": -6.1, "upper_mark_eV": -3.2}, "Zn 3d": {"electrons_per_atom": 9.9, "centre_eV": -7.73, "lower_mark_eV": -7.9, "upper_mark_eV": -7.0}}, "states_at_the_fermi_level_per_eV_per_atom": 0.023, "mean_states_per_eV_per_atom_in_ranges_from_the_fermi_level": {"−1.5 to 0 eV": 0.48, "−0.3 to 0 eV": 0.02, "0 to 0.3 eV": 0.14, "0 to 1.5 eV": 1.15}, "shares_at_the_fermi_level_percent": {"Ti 3d": 47, "Pt 5d": 24, "V 3d": 9, "Zn 3d": 1, "the rest": 18}, "states_at_the_fermi_level_per_eV_per_atom_of_its_element": {"Ti 3d": 0.044, "V 3d": 0.009, "Pt 5d": 0.023, "Zn 3d": 0.0}}, "ground_state": {"method": "r²SCAN", "program": "our DFT code", "energy_above_hull_meV_per_atom": 0, "magnetic_order": "ferromagnetic"}, "notes_on_the_results": {"notes": ["Within 1.5 eV of the Fermi level the density of states, per eV and atom and averaged over about 0.1 eV, is highest (1.89) at +0.95 eV. Within 1.5 eV of the Fermi level it is lowest (0.017) at −0.10 eV."]}, "run_times": {"this_property": ["Our DFT code, r²SCAN single point with density of states (4 atoms, 10×10×10 k-mesh, 18×18×18 k-mesh for the density of states, spin-polarised): 37 s on 4 vCPUs (AMD EPYC)."]}}